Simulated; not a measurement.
{"material": "amorphous Zr₂Al₂O₇", "nominal_atomic_percent": {"Al": 18.18, "O": 63.64, "Zr": 18.18}, "how_its_cells_were_made": "The learned potential PET-MAD-S 1.6 cooled 6 melts of about 99 atoms (starting temperature 3500 to 3900 K) at 78 to 86 K/ps, with its pressure corrected to DFT's, to 45% of their starting temperature, and then to 300 K in a few ps. VASP, in r²SCAN+rVV10 without spin, then relaxed each glass's atoms and volume at 0 K. Springs kept the hot anions from pairing. So fast a quench leaves more disorder than a real glass has, and the composition may really crystallise or unmix.", "cells": 6, "density": {"method": "The volume that VASP's r²SCAN+rVV10 gave after the learned potential's quench.", "known_error": "It was 4% from the measured density (root mean square) in 45 oxide glasses and dense films.", "g_per_cm3": 4.53}, "thermal_conductivity": {"method": "Calculated by the harmonic theory of Allen and Feldman, in r²SCAN+rVV10 without spin, by our plane-wave PAW DFT code. That relaxed each cell's atoms again at its volume, to 0.003 eV/Å, and found its force constants by perturbation theory, at 500 eV and Γ. They were interpolated to 4×4×4 wavevectors, with the long-ranged forces of the Born charges. A mode's diffusivity sums its couplings to the others by the heat flux, and we gave that sum's delta function a Gaussian's standard deviation of 1.3 to 1.4 meV, which is four spacings of the lower half of the modes. The modes have Bose–Einstein statistics, and the structure is frozen at every temperature. Anharmonicity, the long free paths of sound waves, any electrons' heat and a film's interfaces are left out.", "known_error": "It usually reads low, and it failed its check on films. For about 55 bulk oxide glasses at room temperature, it gave a median 0.8 of the measured value, and 0.65 to 1.1 for eight in ten. About a quarter of those were measured as diffusivities, which we multiplied by our own heat capacities. For 19 oxide and nitride films the median was 0.8 too, but that range was 0.5 to 1.6, and it predicted the changes between one laboratory's films no better than assuming none. In–Zn and In–Ga–Zn oxides read 0.45 to 0.75, and no oxide of Hf or Zr could be checked. Other temperatures are nearly unchecked, and the cold values can be much lower still, as Si₃N₄'s was at 100 K.", "numerical_tests": "In tests on three to fourteen oxide cells each, other k-points, a higher cutoff or HSE06 moved the value at 300 K by under 2%. Twice the atoms moved Al₂O₃'s by 2%, and SiO₂'s by −1 ± 8%. VASP's force constants, with our own sum, agreed within 3% in two cells.", "cautions": ["Some of these results are doubtful; see the notes after them."], "at_300_k_w_per_m_k": 1.12, "its_standard_error_over_the_cells": 0.02, "by_cell_at_300_k_w_per_m_k": {"1": 1.06, "2": 1.09, "3": 1.13, "4": 1.14, "5": 1.08, "6": 1.21}, "thermal_diffusivity_at_300_k_mm2_per_s": 0.446, "by_temperature_w_per_m_k": {"100 K": 0.481, "150 K": 0.716, "200 K": 0.894, "250 K": 1.02, "300 K": 1.12, "400 K": 1.24, "500 K": 1.31, "600 K": 1.35}, "notes_on_the_results": {"cautions": ["In cells 3 and 6, some interpolated modes away from Γ are imaginary, and are left out.", "In cell 6, halving or doubling the Gaussian changes the value at 100 K by 12%."]}}, "minimum_thermal_conductivity": {"method": "Cahill and Pohl's formula, for comparison, with the speeds of sound from Voigt's averages of VASP's r²SCAN+rVV10 elastic constants. For those a learned potential proposed how the ions follow a strain.", "known_error": "For about 75 oxides and nitrides, the value at 300 K was a median 1.0 times the measured one, and 0.7 to 1.6 for eight in ten. Such cells' Young's moduli average about a fifth under the measured ones, so the speeds are probably a tenth low.", "longitudinal_and_transverse_speeds_km_per_s": [6.5, 3.42], "at_300_k_w_per_m_k": 1.2, "at_high_temperature_w_per_m_k": 1.4}, "thermodynamics": {"method": "Our harmonic sums over the same r²SCAN+rVV10 modes of our DFT code, at constant volume.", "known_error": "They weren't checked against measurements. They leave out anharmonicity, expansion, the glass transition and the configurational entropy.", "heat_capacity_j_per_g_k": {"100 K": 0.186, "150 K": 0.309, "200 K": 0.412, "250 K": 0.493, "300 K": 0.554, "400 K": 0.634, "500 K": 0.681, "600 K": 0.71}, "vibrational_entropy_at_300_k_j_per_k_and_mole_of_atoms": 16.0, "zero_point_energy_mev_per_atom": 78.9}, "vibrations": {"method": "Our sums over the same harmonic r²SCAN+rVV10 modes and Allen–Feldman diffusivities of our DFT code, with the cells pooled. A participation ratio is 1 where all atoms share a mode's energy equally.", "known_error": "They weren't checked against measurements. In four cells of various glasses, VASP's wavenumbers agreed within about 5 cm⁻¹ (root mean square). So small a cell describes the lowest band poorly, and overstates a localised mode's participation ratio.", "columns": ["per cent of the modes", "their mean diffusivity in mm²/s", "per cent of the conductivity at 300 K", "their mean participation ratio at Γ", "per cent of the infrared intensity at Γ, by the Born charges of every cell"], "by_wavenumber_per_cm": {"0 to 50": [0.7, 1.799, 4.0, 0.16, 0.0], "50 to 100": [3.6, 0.776, 8.9, 0.25, 0.8], "100 to 150": [6.5, 0.584, 11.7, 0.29, 1.7], "150 to 200": [7.7, 0.528, 12.3, 0.38, 2.6], "200 to 250": [8.0, 0.476, 11.0, 0.42, 4.5], "250 to 300": [8.1, 0.445, 10.0, 0.46, 6.4], "300 to 350": [7.6, 0.407, 8.1, 0.47, 7.7], "350 to 400": [7.4, 0.388, 7.1, 0.46, 10.3], "400 to 450": [7.2, 0.381, 6.3, 0.43, 9.4], "450 to 500": [7.1, 0.361, 5.4, 0.42, 11.2], "500 to 550": [6.6, 0.337, 4.3, 0.39, 9.4], "550 to 600": [5.7, 0.304, 3.0, 0.35, 8.6], "600 to 650": [4.6, 0.305, 2.2, 0.34, 7.1], "650 to 700": [4.4, 0.286, 1.8, 0.3, 6.2], "700 to 750": [4.4, 0.26, 1.4, 0.27, 3.7], "750 to 800": [4.2, 0.245, 1.2, 0.23, 4.1], "800 to 850": [3.2, 0.259, 0.8, 0.2, 3.1], "850 to 900": [2.0, 0.246, 0.4, 0.11, 2.2], "900 to 950": [0.8, 0.138, 0.1, 0.04, 0.7], "950 to 1000": [0.2, 0.035, 0.0, 0.03, 0.2]}}, "dielectric_response": {"method": "Perturbation theory in r²SCAN+rVV10 by our DFT code, on a shifted 2×2×2 mesh, with the ions' part from the harmonic modes at Γ. One soft mode can dominate that part in a cell, so these are medians over every cell.", "known_error": "These weren't themselves checked against measurements. In 356 oxide cells both constants were a median 2% above those of a method in VASP, whose static constant erred by about 25% against measured oxides. That one was 1.6 to 1.8 times too high for five of nine films with much La or Zr, and only 0.4 to 0.6 of the four highest measured constants, those of Nb₂O₅, SrTa₂O₆, LaLuO₃ and a bismuth borate.", "electronic_dielectric_constant": 3.87, "static_dielectric_constant": 16.7, "mean_born_charges_e": {"Al": 2.97, "O": -2.24, "Zr": 4.86}}, "run_times": ["r²SCAN+rVV10 relaxation, perturbation theory with a field and Allen–Feldman sums in our DFT code, 6 runs (99 atoms): 381 to 469 s each on 16 vCPUs (AMD EPYC)."]}